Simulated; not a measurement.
{"formula": "GaSe", "space_group": "P-6m2", "property": "point defect", "of": {"defect": "Ga vacancy", "site": ["Ga", "2g", 0, 0, 0.0757]}, "method": {"name": "HSE06 supercell at one k-point, with the atoms held where r²SCAN+rVV10 left them after a search in PBEsol, and corrected for its size", "program": "VASP 6.6.1, with our DFT code for the band gap and the permittivities, and pydefect 0.10.1 for the correction", "known_error": "This sort of defect wasn't checked systematically, but donors' levels deeper than 0.1 eV were 0.3 eV from measured ones on average, and anion vacancies' 0.5 eV."}, "notes": ["VASP then ran HSE06 on six of the defect's structures and on the perfect cell, with the atoms held. Those are the states that were stable in r²SCAN or might become so, and the hybrid hasn't tested any other charge. The valence-band top is the perfect cell's highest level, moved by r²SCAN's step from its k-point to the true top, and the gap of 1.8 eV is HSE06's by our DFT code.", "Only the nearest neighbours are listed, so longer bonds may be left out.", "The remaining notes are on the crystal's structure and ground state.", "The gap in r²SCAN+rVV10 is typically 20 to 30% too narrow, by our tests."], "caution": "Some of these results are doubtful; see the notes after them.", "structure": {"cell": {"a": 3.755, "c": 16.06}, "sites": [["Ga", "2g", 0, 0, 0.0757], ["Ga", "2h", "1/3", "2/3", 0.4243], ["Se", "2g", 0, 0, 0.3523], ["Se", "2i", "2/3", "1/3", 0.1478]], "relaxed_in": "r²SCAN+rVV10", "starting_structure": "a measured one from the Crystallography Open Database"}, "values": {"host_band_gap_eV": 1.84, "stable_charges": [0, -1, -2, -3], "further_charges_may_be_stable": true, "transition_levels": [{"charges": "0/-1", "above_valence_band_eV": null, "below_conduction_band_eV": null}, {"charges": "-1/-2", "above_valence_band_eV": 1.79, "below_conduction_band_eV": 0.06}, {"charges": "-2/-3", "above_valence_band_eV": 1.84, "below_conduction_band_eV": 0.0}]}, "ground_state": {"method": "r²SCAN+rVV10", "program": "our DFT code", "energy_above_hull_meV_per_atom": 0, "magnetic_order": "none"}, "notes_on_the_results": {"notes": ["Charges from +3 to −3 were calculated, in a supercell of 56 atoms whose images lie 9.9 Å apart. There, at one mean-value k-point, away from Γ, VASP relaxed 23 defect structures with PBEsol, and then, with r²SCAN+rVV10, the best at each charge that the defect held. A relaxation stops, often at its first step in the second functional, once it is predicted to gain under 4 meV more in the first or 8 meV in the second, and that gain is counted. One that runs out of steps may have up to 50 meV left. The size correction (after Kumagai and Oba) uses a static permittivity taken as 6.1 to 10.4 by axis. In our DFT code's perturbation theory with r²SCAN a polar vibration is too near zero in frequency to fix the permittivity, and that vibration is taken as real and very soft. Of two sites it is on the one that is lowest at a charge of +1, by 0.00 eV in PBEsol. Its other charges were started only there, and on another site its levels may differ.", "A carrier that is widely spread in r²SCAN isn't shown to be localised in the hybrid. In so small a cell its exchange with itself and the size correction then make its level too deep, so that isn't settled. In our tests such acceptors came out 0.15 to 0.35 eV deeper than measured.", "As the Fermi level rises through the gap, the defect's charge goes from 0 to −1, then −2, then −3. (0/−1) isn't settled, and came out 0.14 eV above the valence-band top and 1.70 eV below the conduction-band bottom. (−1/−2) lies 1.79 eV above the valence-band top and 0.06 eV below the conduction-band bottom. (−2/−3) lies 1.84 eV above the valence-band top and 0.00 eV below the conduction-band bottom. No positive state was found to be stable in the gap (though the crossing (+1/0) lies only 0.28 eV inside the valence band).", "Counting from the valence-band top, the study from r²SCAN+rVV10's energies, in the same gap, has (0/−1) shallow, about 0.061 eV from the valence-band top by a hydrogen-like model; (−1/−2) at 1.60 eV; (−2/−3) at 1.67 eV.", "At a charge of 0, with one unpaired electron, one Se atom nearby moves 1.0 Å towards the site, and then has 3 Ga at 2.52 Å, while 2 other Se atoms move 0.6 Å towards the site. At a charge of −1, one Ga atom nearby moves 1.2 Å, to lie between two empty sites, and then has 6 Se at 2.72 to 2.85 Å. At a charge of −2, with one unpaired electron and 38% of the atoms' spin on one Ga, one Ga atom nearby moves 1.2 Å, to lie between two empty sites, and then has 6 Se at 2.89 to 2.96 Å. At a charge of −3, one Ga atom nearby moves 1.0 Å, to lie between two empty sites, and then has 6 Se at 2.96 to 3.36 Å.", "That near the conduction-band bottom, and at so high a charge, (−1/−2) and (−2/−3) may not lie in the gap at all, given the error of the correction for the cell's size.", "The study in r²SCAN has these doubts, which the hybrid hasn't tested. Two or more of the vacancy's holes can bond the anions around it in many ways, and the search began from few of those. In our tests on cations' vacancies a wider one lowered some states by over 1 eV, and changed the stable charges of 25 of 38, mostly by adding a positive one low in the gap. So at the charges that hold that many holes the energy may be too high, and a stable charge or a level may be missing or wrong.", "The charge −2 is stable by only 0.03 eV, which is within this method's error, so it may not be stable at all."]}, "run_times": {"this_property": ["Our DFT code, r²SCAN single point, 2 runs (8 atoms): 8 s (72 k-points) and 13 s (300 k-points) on 4 vCPUs (AMD EPYC).", "Our DFT code, r²SCAN single point with band energies, 3 runs (8 atoms): from 9 s (128 k-points, bands at 4 k-points) to 17 s (72 k-points, bands at 56 k-points) on 4 vCPUs (AMD EPYC), summing to 36 s.", "Our DFT code, HSE06 single point with band energies (8 atoms, 98 k-points, bands at 3 k-points): 63 s on 16 vCPUs (AMD EPYC).", "Our DFT code, r²SCAN DFPT Γ-point phonons, permittivity and Born charges with their ground state (8 atoms, 128 k-points, 432-point k-mesh for the density and further k-points of its own for the field's response): 59 s on 16 vCPUs (AMD EPYC).", "pydefect, finite-size charge corrections, 28 runs: 2 to 3 s each on 4 vCPUs, summing to 62 s.", "Its runs, timed or not, include those on the perfect crystal, and the semilocal search for the defect's structures."]}}